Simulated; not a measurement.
{"formula": "BaLaCuO2(BO3)", "space_group": "P4bm", "property": "dielectric response", "method": {"name": "r²SCAN finite displacements for the vibrations and the Born charges, by forces and Berry phases, and HSE06 perturbation theory for the electronic permittivity, at 0 K, in its magnetic order", "program": "dft", "known_error": "In our tests of this method on magnetic insulators in which HSE06 gave a value, most of them with a U, the electronic permittivity was typically 5% from the measured one (12 crystals, whose mean errors reached 10%), and the static one typically 7% (15, many measured at room temperature, whose mean errors reached 21%)."}, "notes": ["Perturbation theory here doesn't take r²SCAN with spin, so the electronic permittivity is HSE06's, on the same structure.", "The indices and the reflectance, at normal incidence, hold well below the gap and above the vibrations, and the polarisability is by Clausius and Mossotti's relation. A single permittivity is a mean over directions, and the single index and the reflectance follow from the mean electronic permittivity. The principal indices are listed lowest first, and the birefringence is their spread.", "Tensors have x along a and y in the plane of a and b, and a Born tensor is that of the atom at its site's listed position, with a row for each direction of the field. An element's sites are numbered in the structure's order.", "The listed frequencies are harmonic, at Γ and transverse, with each degenerate set given once. Stability away from Γ wasn't calculated.", "The static permittivity is for a cell that keeps its shape, so it leaves out any part from a piezoelectric strain.", "The remaining notes are on the crystal's structure and ground state.", "r²SCAN can choose the wrong magnetic order, or give one to a crystal that really has none."], "caution": "Some of these results are doubtful; see the notes after them.", "structure": {"cell": {"a": 5.564, "c": 7.543}, "sites": [["Ba", "2a", 0, 0, 0], ["La", "2a", 0, 0, 0.4951], ["Cu", "2b", 0.5, 0, 0.2656], ["B", "2b", 0.5, 0, 0.7666], ["O", "2b", 0.5, 0, 0.9502], ["O", "4c", 0.1541, 0.6541, 0.6791], ["O", "4c", 0.2519, 0.7519, 0.284]], "relaxed_in": "r²SCAN", "starting_structure": "a measured one from the Crystallography Open Database"}, "values": {"static_permittivity": 16.2, "electronic_permittivity": 4.06, "ionic_permittivity": 12.2, "refractive_index": 2.01, "principal_refractive_indices": [1.922, 2.06, 2.06], "birefringence": 0.137, "reflectance_below_the_gap": 0.113, "electronic_polarisability_Å3_per_formula_unit": 14.1, "static_permittivity_tensor": [[15.2, 0, 0], [0, 15.2, 0], [0, 0, 18.3]], "electronic_permittivity_tensor": [[4.24, 0, 0], [0, 4.24, 0], [0, 0, 3.7]], "born_charges_e": [{"site": "Ba", "mean": 2.84, "tensor": [[2.8, -0.03, 0], [0.03, 2.8, 0], [0, 0, 2.91]]}, {"site": "La", "mean": 4.06, "tensor": [[4.13, 0.02, 0], [-0.02, 4.13, 0], [0, 0, 3.94]]}, {"site": "Cu", "mean": 2.03, "tensor": [[2.49, -0.02, 0], [-0.02, 2.49, 0], [0, 0, 1.12]]}, {"site": "B", "mean": 2.3, "tensor": [[1.89, -1.09, 0], [-1.09, 1.89, 0], [0, 0, 3.11]]}, {"site": "O1", "mean": -2.21, "tensor": [[-1.78, 0.09, 0], [0.09, -1.78, 0], [0, 0, -3.06]]}, {"site": "O2", "mean": -2.2, "tensor": [[-2.19, -0.15, 0.46], [-0.15, -2.19, 0.46], [0.45, 0.45, -2.21]]}, {"site": "O3", "mean": -2.31, "tensor": [[-2.57, -0.38, -0.01], [-0.38, -2.57, -0.01], [0.01, 0.01, -1.79]]}], "infrared_active_frequencies_cm-1": [70, 92, 119, 120, 150, 153, 160, 196, 204, 225, 257, 276, 280, 335, 362, 382, 516, 551, 588, 725, 914, 1238, 1244], "permittivity_that_each_adds": [1.03, 0.02, 0.17, 2.34, 0.61, 0.35, 1.03, 1.04, 2.06, 1.08, 0.0, 0.01, 0.28, 1.07, 0.06, 0.19, 0.45, 0.0, 0.01, 0.11, 0.0, 0.13, 0.15], "other_optical_frequencies_cm-1": [68, 137, 159, 173, 181, 223, 263, 348, 475, 528, 562, 919, 1200], "highest_polar_longitudinal_frequency_cm-1": 1323}, "ground_state": {"method": "r²SCAN", "program": "dft", "energy_above_hull_meV_per_atom": 0, "magnetic_order": "antiferromagnetic"}, "notes_on_the_results": {"notes": ["Of the 12.2 that the ions add to the mean permittivity, 2.34 comes from the vibration at 120 cm⁻¹ (kinetic energy 59% Ba, 19% Cu and 19% O), 2.06 from that at 204 cm⁻¹ (76% O) and 1.08 from that at 225 cm⁻¹ (58% La and 29% O). The lowest vibration that adds 0.1 or more is at 70 cm⁻¹ (44% Ba, 37% O and 18% La), and adds 1.03. The polar vibrations' mean frequency, weighted by what each adds and taken over inverse squares, is 144 cm⁻¹.", "The lowest optical vibration's kinetic energy is 78% Ba and 21% La, and the highest one's 74% B and 26% O.", "Where the gap without exact exchange is narrow or closed, as it is here, HSE06's electronic permittivity can be far off.", "Whether it has a gap depends on its magnetic state, since it is a metal in at least one other that was tried.", "For comparison, the crystal was relaxed again and calculated wholly in PBEsol, with a U of 7 eV on Cu. Its volume there is 1.8% smaller. That gives a mean electronic permittivity of 5.37 and a static one of 19.0, with the lowest vibration at 61 cm⁻¹. That relaxation, and any run in PBEsol with phonons or Berry phases, count in this record's times, but not in its values.", "The remaining notes are on the crystal's structure and ground state.", "Without a U, the gap in r²SCAN of a compound with moments on an open d shell can be several times too narrow."]}, "run_times": {"this_property": ["r²SCAN finite-difference Γ-point phonons with their ground state (18 atoms, 96 k-points, spin-polarised): 28 min on 16 vCPUs (AMD EPYC).", "r²SCAN single point with Berry-phase polarisation, 24 runs (18 atoms, 245 k-points, spin-polarised): 74 s to 3.6 min each on 16 vCPUs (AMD EPYC), summing to 53 min.", "HSE06 single point (18 atoms, 36 k-points, spin-polarised): 50 s on 16 vCPUs (AMD EPYC).", "HSE06 DFPT permittivity and Born charges with their ground state (18 atoms, 36 k-points, spin-polarised): 13 min on 32 vCPUs (AMD EPYC).", "PBEsol+U single point, 4 runs (18 atoms, 36 k-points, spin-polarised): from 14 s (light settings) to 22 s on 4 vCPUs (AMD EPYC), summing to 68 s.", "PBEsol+U single point, 2 runs (18 atoms, spin-polarised): 20 s (245 k-points) and 26 s (256 k-points) on 16 vCPUs (AMD EPYC).", "PBEsol+U search for the lowest filling of the orbitals, 2 runs (18 atoms, 18 k-points, spin-polarised, light settings): 13 to 17 s each on 4 vCPUs (AMD EPYC).", "PBEsol+U relaxation (18 atoms, 72 k-points, spin-polarised, 8 steps): 26 s on 16 vCPUs (AMD EPYC).", "PBEsol+U single point with band energies, 2 runs (18 atoms, 245 k-points, spin-polarised): 27 s (bands at 31 k-points) and 37 s (bands at 121 k-points) on 16 vCPUs (AMD EPYC).", "PBEsol+U DFPT Γ-point phonons, permittivity and Born charges with their ground state (18 atoms, 96 k-points, 384-point k-mesh for the field's response in a reduced basis, spin-polarised): 25 min on 16 vCPUs (AMD EPYC).", "Together these used 36 vCPU-hours."]}}